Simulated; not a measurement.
{"formula": "RbNa2BO3", "space_group": "Pmmn", "property": "point defect", "of": {"defect": "Cr on Na's site"}, "method": {"name": "HSE06 supercell at one k-point, with the atoms held where r²SCAN left them after a search in PBEsol, and corrected for its size", "program": "VASP 6.6.1, with our DFT code for the band gap and the permittivities, and pydefect 0.10.1 for the correction", "known_error": "Twelve levels of V to Ni in five semiconductors, none an oxide or halide, lay 0.2 eV too near the valence band on average and up to 0.75."}, "notes": ["Charges from +3 to −1 were calculated, in a supercell of 56 atoms whose images lie 10.0 Å apart. There, at one mean-value k-point, away from Γ, VASP relaxed 33 defect structures with PBEsol, and then, with r²SCAN, the best at each charge that the defect held. A relaxation stops, often at its first step in the second functional, once it is predicted to gain under 4 meV more in the first or 8 meV in the second, and that gain is counted. One that runs out of steps may have up to 50 meV left. The size correction (after Kumagai and Oba) uses a static permittivity of 6.0 to 7.1 by axis.", "VASP then ran HSE06 on five of the defect's structures and on the perfect cell, with the atoms held. Those are the states that were stable in r²SCAN or might become so, with any other spin that lay lowest in PBEsol but that neither of the two could hold, and the hybrid hasn't tested any other charge. The valence-band top is the perfect cell's highest level, moved by r²SCAN's step from its k-point to the true top, and the gap of 4.9 eV is HSE06's by our DFT code.", "Only the nearest neighbours are listed, so longer bonds may be left out.", "The remaining notes are on the crystal's structure and ground state.", "The gap in r²SCAN is typically 20 to 30% too narrow, by our tests."], "caution": "Some of these results are doubtful; see the notes after them.", "values": {"host_band_gap_eV": 4.85, "stable_charges": [2, 1, 0], "transition_levels": [{"charges": "+2/+1", "above_valence_band_eV": 1.3, "below_conduction_band_eV": 3.55}, {"charges": "+1/0", "above_valence_band_eV": 3.94, "below_conduction_band_eV": 0.92}]}, "structure": {"origin_choice": 2, "cell": {"a": 5.668, "b": 6.084, "c": 5.526}, "sites": [["Rb", "2a", 0.25, 0.25, 0.1104], ["Na", "4e", 0.25, 0.5187, 0.6343], ["B", "2b", 0.25, 0.75, 0.2133], ["O", "2b", 0.25, 0.75, 0.9639], ["O", "4f", 0.5398, 0.25, 0.655]], "relaxed_in": "r²SCAN", "starting_structure": "a measured one from the Crystallography Open Database"}, "ground_state": {"method": "r²SCAN", "program": "our DFT code", "energy_above_hull_meV_per_atom": 0, "magnetic_order": "none"}, "notes_on_the_results": {"notes": ["As the Fermi level rises through the gap, the defect's charge goes from +2 to +1, then 0. (+2/+1) lies 1.30 eV above the valence-band top and 3.55 eV below the conduction-band bottom. (+1/0) lies 3.94 eV above the valence-band top and 0.92 eV below the conduction-band bottom. No negative state was found to be stable in the gap.", "Counting from the valence-band top, the study from r²SCAN's energies, in the same gap, has (+2/+1) at 1.55 eV; (+1/0) at 3.84 eV.", "At a charge of +2, with three unpaired electrons and 97% of the atoms' spin on one Cr, it has 5 O at 1.93 to 2.07 Å and 1 B at 2.49 Å, where Na had 5 O at 2.30 to 2.44 Å and 1 B at 2.72 Å. At a charge of +1, with four unpaired electrons and 97% of the atoms' spin on one Cr, it has 5 O at 2.07 to 2.46 Å and 1 B at 2.45 Å, where Na had 5 O at 2.30 to 2.44 Å and 1 B at 2.72 Å. At a charge of 0, with five unpaired electrons and 94% of the atoms' spin on one Cr, it has 4 O at 2.09 to 2.46 Å and 1 B at 2.67 Å, where Na had 5 O at 2.30 to 2.44 Å and 1 B at 2.72 Å (of which 1 O is now 2.73 Å away).", "At a charge of +3 at least one starting structure didn't settle, or rearranged the whole cell, and is left out. Where Cr has a partly filled d or f shell, its levels are less sure, since its structures and spins come from semilocal functionals, and a hybrid too can misplace such a shell.", "HSE06 often makes so wide a gap too narrow, by a few tenths of an eV or, in the widest, by over 2 eV, so levels may lie further from one edge or both than is given, and one just inside the true gap may be missed."]}, "run_times": {"this_property": ["Our DFT code, r²SCAN single point (14 atoms, 54 k-points): 8 s on 4 vCPUs (AMD EPYC).", "Our DFT code, HSE06 single point (14 atoms, 36 k-points): 22 s on 16 vCPUs (AMD EPYC).", "Our DFT code, r²SCAN single point with band energies (14 atoms, 108 k-points, bands at 4 k-points): 9 s on 4 vCPUs (AMD EPYC).", "Our DFT code, r²SCAN DFPT Γ-point phonons, permittivity and Born charges with their ground state (14 atoms, 54 k-points, further k-points of its own for the field's response): 25 s on 16 vCPUs (AMD EPYC).", "pydefect, finite-size charge corrections, 35 runs: 2 to 3 s each on 4 vCPUs, summing to 80 s.", "Its runs, timed or not, include those on the perfect crystal, and the semilocal search for the defect's structures."]}}